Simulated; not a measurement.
{"formula": "SrY2Ag", "space_group": "P4mm", "property": "plasma frequency and Fermi velocity", "method": {"name": "r²SCAN", "program": "The DFT code and BoltzTraP2 26.3.1", "known_error": "In our tests on 28 metals, its plasma frequencies missed the measured ones by 13% in the median and were mostly too high, most of all in the magnets Fe and FeSn, at 1.7 and 2.6 times the measured."}, "notes": ["BoltzTraP2 interpolated the bands from 164 irreducible k-points. The sums over the Fermi surface are at 300 K, without spin–orbit coupling. The plasma frequency is Drude's, unscreened. All electrons are taken to have one mean free path λ, which isn't calculated. Correlations that make electrons heavier are left out.", "These are the figures of the magnetic order that is given, and can change much with that order.", "The remaining notes are on the crystal's structure and ground state.", "r²SCAN can give a metal moments that are too large, or that the real one lacks, and can choose the wrong order."], "values": {"plasma_frequency_eV": 2.5, "rms_fermi_velocity_1e5_m_per_s": 4.14, "resistivity_times_mean_free_path_1e-16_ohm_m2": 35.3, "lowest_plasma_frequency_eV": 1.12, "highest_plasma_frequency_eV": 2.96, "resistivity_times_mean_free_path_along_best_axis_1e-16_ohm_m2": 25.9, "resistivity_times_mean_free_path_along_worst_axis_1e-16_ohm_m2": 128, "spin_polarisation_of_current_percent": -25}, "structure": {"cell": {"a": 3.744, "c": 9.287}, "sites": [["Sr", "1a", 0, 0, 0], ["Y", "1a", 0, 0, 0.4023], ["Y", "1b", 0.5, 0.5, 0.6579], ["Ag", "1b", 0.5, 0.5, 0.2375]], "relaxed_in": "r²SCAN", "starting_structure": "a calculated one from the Alexandria database"}, "ground_state": {"method": "r²SCAN", "program": "dft", "energy_above_hull_meV_per_atom": 85, "magnetic_order": "ferromagnetic"}, "notes_on_the_results": {"notes": ["The plasma frequency is 2.96 eV in the ab plane and 1.12 along c, with a root mean square of 2.50.", "The resistivity times λ is 25.9 × 10⁻¹⁶ Ω m² in the ab plane and 128 along c, with a harmonic mean of 35.3.", "The mean plasma frequency is 1.53 eV for the majority spin and 1.98 eV for the minority spin, which add in squares. In these sums the two spins have 0.30 and 0.16 states per eV and atom, with root-mean-square velocities of 3.13 and 5.58 × 10⁵ m/s. With one relaxation time, the current's spin polarisation is 25%, in favour of the minority spin."]}, "run_times": {"this_property": ["r²SCAN single point with band energies, 3 runs (4 atoms, 1,800 k-points, spin-polarised): from 21 s (bands at 72 k-points) to 31 s (bands at 320 k-points) on 16 vCPUs (AMD EPYC), summing to 75 s.", "BoltzTraP2, band interpolation and Boltzmann transport, 2 runs (4 atoms, 7 bands): 4 s (72 irreducible k-points) and 4 s (164 irreducible k-points) on 4 vCPUs (AMD EPYC).", "Together these used 21 vCPU-minutes."]}}